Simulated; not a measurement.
{"formula": "Sr2Au3Sn", "space_group": "Imm2", "property": "Mössbauer parameters", "of": {"nucleus": "197Au"}, "method": {"name": "r²SCAN", "program": "dft", "known_error": "Those of linear gold(I) were 11 to 38% too small, and those of square-planar gold(III) up to 1.9 mm/s off, most of all where the measured one is near zero."}, "notes": ["Spin–orbit coupling is left out, which can move the gradients at and beside Au and Sn. In our tests it moved some heavy elements' by next to nothing, and Bi's in Bi₂Se₃ by over half.", "The line was fitted to shifts from −1.47 to +2.45 mm/s, so one outside that range may be further off."], "values": {"sites": {"Au1": {"isomer_shift_mm_per_s": null, "quadrupole_splitting_mm_per_s": 3.36, "Vzz_1e21_V_per_m2": 31.3, "asymmetry": 0.25, "Vzz_axis": "along b"}, "Au2": {"isomer_shift_mm_per_s": null, "quadrupole_splitting_mm_per_s": 3.27, "Vzz_1e21_V_per_m2": 30.8, "asymmetry": 0.06, "Vzz_axis": "along a"}, "Au3": {"isomer_shift_mm_per_s": null, "quadrupole_splitting_mm_per_s": 3.22, "Vzz_1e21_V_per_m2": 29.6, "asymmetry": 0.4, "Vzz_axis": "along b"}}}, "structure": {"cell": {"a": 4.452, "b": 4.45, "c": 16.838}, "sites": [["Sr", "2a", 0, 0, 0], ["Sr", "2b", 0, 0.5, 0.2679], ["Au", "2a", 0, 0, 0.4257], ["Au", "2a", 0, 0, 0.5865], ["Au", "2b", 0, 0.5, 0.8325], ["Sn", "2b", 0, 0.5, 0.6706]], "relaxed_in": "r²SCAN", "starting_structure": "a calculated one from the Alexandria database"}, "ground_state": {"method": "r²SCAN", "program": "dft", "energy_above_hull_meV_per_atom": 85, "magnetic_order": "none"}, "notes_on_the_results": {"notes": ["The parameters are for atoms at rest. Velocities are for the γ ray of 77.3 keV. The splitting has the sign of eQVzz, for the ground level's tabulated quadrupole moment Q of +547 mb (Stone, IAEA, INDC(NDS)-0833, 2021). A site's number counts its element's sites in the structure's order.", "At Au1 the isomer shift comes out as +4.69 mm/s.", "At Au2 the isomer shift comes out as +4.52 mm/s.", "At Au3 the isomer shift comes out as +4.89 mm/s.", "By Löwdin's projections in the DFT code, Au1's d orbitals hold 9.72 electrons, and dxy + dx²−y² − (dxz + dyz)/2 − dz² is −0.01, with z along the axis of Vzz; Au2's d orbitals hold 9.68 electrons, and dxy + dx²−y² − (dxz + dyz)/2 − dz² is −0.07, with z along the axis of Vzz; Au3's d orbitals hold 9.70 electrons, and dxy + dx²−y² − (dxz + dyz)/2 − dz² is −0.02, with z along the axis of Vzz. These counts move charge from anions to cations, so they compare only between sites with like neighbours, and to about 0.03 electron. A positive imbalance makes Vzz more positive, but uneven p orbitals, which aren't counted, often outweigh it.", "The isomer shift is against a source in Pt, from the density at the nucleus by a straight line that is fitted to the measured shifts of 12 sites. It misses those by nearly a fifth of their range, so the shift isn't given as a value.", "The remaining notes are on the crystal's structure and ground state.", "Another structure of this formula, one from Alexandria in space group Pmm2, lies 50 meV per atom below the crystal."]}, "run_times": {"this_property": ["r²SCAN single point with electric field gradients (6 atoms, 2,352 k-points): 1.8 min on 4 vCPUs (Intel Xeon).", "r²SCAN single point with electric field gradients on a coarser k-mesh as a check (6 atoms, 1,125 k-points): 85 s on 4 vCPUs (Intel Xeon).", "r²SCAN single point (6 atoms, 512 k-points): 53 s on 4 vCPUs (Intel Xeon).", "Together these used 16 vCPU-minutes."]}}